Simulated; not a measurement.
{"formula": "La2Sc2CSb2", "space_group": "I4/mmm", "property": "Mössbauer parameters", "of": {"nucleus": "121Sb"}, "method": {"name": "r²SCAN", "program": "dft", "known_error": "In our tests its isomer shifts missed 16 measured ones by 0.5 mm/s on average, and its quadrupole couplings missed 83 measured ones of various elements, three of them Sb's, by 10% in the median."}, "notes": ["The parameters are for atoms at rest. Velocities are for the γ ray of 37.13 keV. The coupling is eQVzz, for the ground level's tabulated quadrupole moment Q of −543 mb (Stone, IAEA, INDC(NDS)-0833, 2021).", "The hyperfine field rests on the calculated magnetic order, leaves out its orbital and dipolar parts, and isn't given as a value. At Sb in Pd₂MnSb it was 15% too large (Phys. Rev. C 13, OSTI 7362589).", "The isomer shift is against InSb, from the density at the nucleus by a straight line that is fitted to the measured shifts of 16 sites. In our tests that line put InSb itself at +0.47 mm/s, and not at zero. How well it ranks similar crystals hasn't been tested.", "Spin–orbit coupling is left out, which can move the gradients at and beside Sb. In our tests it moved some heavy elements' by next to nothing, and Bi's in Bi₂Se₃ by over half.", "The gradients are those of the magnetic state, whose order, uneven filling of the orbitals or slight distortion can give a site a gradient or an asymmetry that the structure's symmetry forbids."], "caution": "The crystal's structure or ground state is in some doubt; see the notes after the results.", "values": {"sites": {"Sb": {"isomer_shift_mm_per_s": 1.55, "quadrupole_coupling_mm_per_s": -1.27, "Vzz_1e21_V_per_m2": 2.9, "asymmetry": 0, "Vzz_axis": "along c (towards a neighbouring La)", "contact_hyperfine_field_T": null}}}, "structure": {"cell": {"a": 4.594, "c": 16.526}, "sites": [["La", "4e", 0, 0, 0.1628], ["Sc", "4c", 0, 0.5, 0], ["C", "2a", 0, 0, 0], ["Sb", "4e", 0, 0, 0.3718]], "relaxed_in": "r²SCAN", "starting_structure": "a calculated one from the Alexandria database"}, "ground_state": {"method": "r²SCAN", "program": "dft", "energy_above_hull_meV_per_atom": 0, "magnetic_order": "ferromagnetic", "kind_of_order_is_decided_in_this_method": false}, "notes_on_the_results": {"notes": ["At Sb the calculation gives a contact hyperfine field of −6.8 T, counted as positive along the crystal's net spin moment.", "By Löwdin's projections, Sb's valence shell holds 1.53 s and 3.94 p electrons, of which the p orbital along the axis of Vzz holds 1.34 electrons, and the two across it 1.30 each on average. These counts move charge from anions to cations, so they compare only between sites with like neighbours, and to about 0.03 electron. In our tests an imbalance of under 0.2 electron followed the gradient poorly. In a few test crystals an s electron was worth about −19 mm/s of shift, and a p electron +1.", "The remaining notes are on the crystal's structure and ground state.", "The magnetic order is undecided, since a rougher run with opposed spins, which are slight within the atomic spheres, ended near or below parallel spins and wasn't followed up. DFT often gives a metal weak moments that the real one lacks, so this one's may not be real."]}, "run_times": {"this_property": ["r²SCAN single point with electric field gradients, 2 runs (7 atoms, spin-polarised): 40 s (1,125 k-points) and 57 s (2,352 k-points) on 16 vCPUs (AMD EPYC).", "r²SCAN single point (7 atoms, 512 k-points, spin-polarised): 77 s on 4 vCPUs (AMD EPYC).", "Together these used 31 vCPU-minutes."]}}